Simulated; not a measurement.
{"film": "amorphous InGaZnO₄", "defect": "one H in an oxygen vacancy", "method": "Plane-wave PAW DFT in VASP 6.6.1, with the potentials In_d, Ga_d_GW, Zn, O and H, at 450 eV, in a periodic amorphous cell of about 72 metal atoms, made self-consistent at the one k-point (¼, ¼, ¼). Each run begins with a rough one in PBEsol, which in a charged cell gives a BRMIX warning, as it starts from neutral atoms. Every run is a single point at a structure that r²SCAN relaxed in our DFT code, in a cell that a learned potential had quenched. A defect's structure is a minimum from a search about one site. It needn't be the lowest there, nor its charge the stable one. The cell has one defect for about 100 O, and a uniform background cancels any charge. Its O are matched to the perfect film's by the least movement, which also names any vacant site, and a distance from the defect is from the nearest of that site and its H. r²SCAN and LAK are meta-GGAs, and HSE06 is a screened hybrid. A hyperfine coupling, as ESR or ENDOR sees it, is between the cell's one unpaired electron and a nucleus, with the atoms at rest, scalar relativity and no spin–orbit coupling. It has an isotropic (Fermi contact) part and a dipolar one, and its principal values include both. The core's polarisation is included for O, and left out for the metals. The nuclear g-factors are 5.586 for ¹H, −0.758 for ¹⁷O, 1.231 for ¹¹⁵In, 1.344 for ⁶⁹Ga and 0.350 for ⁶⁷Zn, from PySCF's table. An atom's spin is that within its own sphere, so the atoms' spins add up to less than one, and H's small sphere holds only about 37% of a neutral H atom's. The spread is the share of the atoms over which the spin lies, by the participation ratio of their spins' sizes. The pattern's standard deviation is that in field of all the ESR lines together, resolved splittings included, from the couplings of all the cell's In, Ga and H, taken as those isotopes, over all directions, at a g of 2 and in a much greater field. It isn't one line's width, and where one nucleus gives most of it, ESR may see separate lines. In, Ga and Zn count as bonded to O within 2.65, 2.35 and 2.5 Å, and to H within 2.45, 2.2 and 2.25, and H to O within 1.3.", "film's_making": "The film is modelled by 8 cubic, periodic and stoichiometric cells of 168 atoms, with no surface and no hydrogen of their own. A learned potential cooled each from a melt, at 10 K/ps from 1,900 to 700 K, at no pressure. r²SCAN relaxed the cells to zero pressure, though a cube keeps a shear stress of about 1 GPa, and aged them: it put a vacancy (neutral, and +2) or a proton at each O, or a hydride beside each metal atom, relaxed, undid that and relaxed again, and kept any form that was over 0.04 eV lower with no O–O or metal–metal bond. A wider search can still find lower ones. A sputtered or ALD film isn't made so, and its structure may differ.", "known_errors": "Such a form is almost never the stable one, and many sites have none. Of about 2,100, 99% lay over the mean of the two neighbouring charges in HSE06, and a neutral H atom by 1.7 to 3.2 eV. In eight small radicals in r²SCAN, each element's largest principal values were on average within 3% of those of PySCF with all electrons. In another, whose spin lies in a p orbital of O, r²SCAN's isotropic part there was 50% too large, and HSE06's 4%. At a Zn with spin in its d shell, the core's term that is left out can exceed the isotropic coupling. In six defects' cells in r²SCAN, four k-points moved the largest isotropic coupling by at most 3%, though in three the gap closed, so a larger cell, which wasn't tried, might not hold the electron so. LAK's and HSE06's values are at r²SCAN's structure, and would differ at their own. No second code has repeated a film.", "lab_check": "Against the largest principal values at ten nuclei, of interstitial Zn in ZnSe, H in CaF₂, muonium in MgO and the radicals ZnH, GaO and InO, HSE06's median miss was 5%, with eight within 30%, which passes our bars of 15% and three quarters. r²SCAN's was 5%, and LAK's 6%. But the only Ga and In among them, in GaO and InO, were 46 and 68% too small in HSE06, 30 and 44% in r²SCAN, and 10 and 12% in LAK. We found no measured coupling of a vacancy, or in a film.", "series": "Hyperfine couplings: single H atoms in oxygen vacancies in amorphous InGaZnO₄", "cell": {"name": "cell 4, site 136", "atoms_with_no_defect": "In24 Ga24 Zn24 O96", "side_Å": 12.96, "film's_density_g/cm³": 5.84}, "charge": "0", "hydrogen_is": "H on metal", "metals_about_the_vacant_site_in_the_perfect_film": "In3Ga", "atoms_within_4_Å_of_the_defect_or_described_below,_by_their_numbers_in_this_cell,_xyz_in_Å": "the vacant site: 2.01 -1.74 -1.18; H 167: 0.00 0.00 0.00; Ga 31: 0.32 1.54 0.62; In 17: 0.26 -1.44 -1.18; In 21: 3.22 -0.29 -0.15; Ga 39: 2.64 -3.56 -0.21; O 137: -0.52 -2.06 0.90; O 163: 0.88 -3.75 -0.84; O 154: 4.05 -2.29 -0.20; O 132: -0.81 2.08 -0.79; O 98: 2.08 1.45 -0.43; O 138: -1.42 1.39 1.74; O 117: 1.26 0.72 2.21; In 18: -2.12 -0.66 1.61; O 136: 0.65 0.04 -2.79; In 8: 0.82 -1.33 2.35; O 114: 3.56 -4.01 -1.97; O 139: 3.84 0.11 -2.51; Ga 44: -2.52 1.46 -0.95; O 157: 2.03 -3.19 1.57; O 165: -3.11 -0.11 -0.23; In 20: 3.31 -3.27 -3.90; O 77: -1.38 -2.42 -1.96; O 126: 1.27 -3.61 -4.01; In 11: 2.12 1.58 -2.63; O 147: 0.93 3.30 1.17; Ga 29: 5.44 -3.08 -1.30; O 105: -0.99 -1.14 3.41; O 91: 3.94 -0.58 1.87; In 5: 0.43 -4.98 -2.69; Zn 48: -0.85 0.62 -3.84; Zn 58: -0.50 3.35 -2.13; In 7: 0.15 -4.34 1.34", "about_this_form": ["A wider search in r²SCAN has since found a lower form at this site and charge.", "In r²SCAN this form's highest filled level lies over the conduction edge or within 0.3 eV of it, so in a larger cell the band may take its electrons."], "electrons": "one more than O²⁻, OH⁻, H⁻ and H₂ need", "spin's_spread": {"r²SCAN": 0.067, "LAK": 0.063, "HSE06": 0.058}, "atom_with_the_most_spin_in_its_sphere": {"r²SCAN": "In 21", "LAK": "In 21", "HSE06": "In 21"}, "nuclei,_which_are_any_H_and_the_atoms_with_the_most_spin_or_contact_density": [{"nucleus": "¹H of atom 167", "neighbours_(and_how_many_O_each_metal_has)": "Ga at 1.70 Å (5 O), In at 1.88 Å (4 O); nearest O at 2.31 and 2.37 Å", "spin_in_s,_p_and_d": {"r²SCAN": "0.039 0.001 0.000", "LAK": "0.035 0.001 0.000", "HSE06": "0.036 0.001 0.000"}, "isotropic_coupling_MHz": {"r²SCAN": 156, "LAK": 136, "HSE06": 138}, "principal_values_MHz": {"r²SCAN": [153, 155, 160], "LAK": [133, 135, 140], "HSE06": [134, 137, 142]}}, {"nucleus": "¹¹⁵In of atom 21", "neighbours": "O at 2.10, 2.13, 2.16, 2.17 and 2.47 Å; nearest metal Ga at 2.96 Å", "from_the_defect_Å": 2.15, "in_the_perfect_film": "O at 2.09, 2.13, 2.13, 2.20, 2.21 and 2.37 Å; nearest metal Ga at 2.92 Å", "moved_from_there_Å": 0.26, "spin_in_s,_p_and_d": {"r²SCAN": "0.062 0.044 0.011", "LAK": "0.064 0.049 0.011", "HSE06": "0.070 0.045 0.012"}, "isotropic_coupling_MHz": {"r²SCAN": 1898, "LAK": 1823, "HSE06": 1970}, "principal_values_MHz": {"r²SCAN": [1845, 1852, 1998], "LAK": [1764, 1770, 1934], "HSE06": [1914, 1919, 2078]}}, {"nucleus": "¹¹⁵In of atom 17", "neighbours": "O at 2.06, 2.22, 2.31 and 2.41 Å; H at 1.88 Å; nearest metal Ga at 3.28 Å", "from_the_defect_Å": 1.77, "in_the_perfect_film": "O at 2.03, 2.03, 2.05 and 2.11 Å; nearest metal Zn at 3.22 Å", "moved_from_there_Å": 0.57, "spin_in_s,_p_and_d": {"r²SCAN": "0.046 0.045 0.008", "LAK": "0.049 0.050 0.007", "HSE06": "0.054 0.046 0.009"}, "isotropic_coupling_MHz": {"r²SCAN": 1403, "LAK": 1391, "HSE06": 1506}, "principal_values_MHz": {"r²SCAN": [1350, 1352, 1507], "LAK": [1333, 1335, 1505], "HSE06": [1450, 1452, 1617]}}, {"nucleus": "¹⁷O of atom 154", "neighbours_(and_how_many_O_each_metal_has)": "Ga at 1.90 Å (5 O), Ga at 1.94 Å (5 O), Ga at 2.07 Å (5 O), In at 2.17 Å (5 O)", "from_the_defect_Å": 2.34, "in_the_perfect_film": "Ga at 1.87 Å (4 O), Ga at 1.96 Å (5 O), Ga at 2.02 Å (6 O), In at 2.21 Å (6 O)", "moved_from_there_Å": 0.25, "spin_in_s,_p_and_d": {"r²SCAN": "0.007 0.044 0.000", "LAK": "0.007 0.048 0.000", "HSE06": "0.008 0.044 0.000"}, "isotropic_coupling_MHz": {"r²SCAN": -65.3, "LAK": -66.7, "HSE06": -68.5}, "principal_values_MHz": {"r²SCAN": [-56.4, -56.5, -82.9], "LAK": [-57.7, -57.9, -84.6], "HSE06": [-59.2, -59.5, -86.7]}}, {"nucleus": "¹⁷O of atom 98", "neighbours_(and_how_many_O_each_metal_has)": "Zn at 1.95 Å (5 O), Ga at 2.06 Å (5 O), In at 2.10 Å (5 O), In at 2.21 Å (6 O)", "from_the_defect_Å": 2.57, "in_the_perfect_film": "Zn at 1.98 Å (5 O), Ga at 2.09 Å (6 O), In at 2.13 Å (6 O), In at 2.25 Å (6 O)", "moved_from_there_Å": 0.18, "spin_in_s,_p_and_d": {"r²SCAN": "0.003 0.048 0.000", "LAK": "0.004 0.049 0.000", "HSE06": "0.004 0.049 0.000"}, "isotropic_coupling_MHz": {"r²SCAN": -30.3, "LAK": -33.4, "HSE06": -30.1}, "principal_values_MHz": {"r²SCAN": [-20.6, -21.1, -49.2], "LAK": [-24.0, -24.4, -51.6], "HSE06": [-20.0, -20.5, -49.9]}}, {"nucleus": "⁶⁷Zn of atom 48", "neighbours": "O at 1.92, 2.00, 2.01 and 2.02 Å; nearest metal Zn at 2.92 Å", "from_the_defect_Å": 3.98, "in_the_perfect_film": "O at 1.92, 1.92, 2.00 and 2.02 Å; nearest metal Zn at 2.90 Å", "moved_from_there_Å": 0.24, "spin_in_s,_p_and_d": {"r²SCAN": "0.004 0.002 0.001", "LAK": "0.003 0.002 0.001", "HSE06": "0.003 0.002 0.001"}, "isotropic_coupling_MHz": {"r²SCAN": 15.9, "LAK": 14.8, "HSE06": 13.3}, "principal_values_MHz": {"r²SCAN": [15.2, 15.5, 16.9], "LAK": [14.1, 14.4, 15.9], "HSE06": [12.8, 12.9, 14.3]}}, {"nucleus": "¹¹⁵In of atom 7", "neighbours": "O at 2.09, 2.14, 2.22, 2.22, 2.37 and 2.42 Å; nearest metal Ga at 3.03 Å", "from_the_defect_Å": 4.07, "in_the_perfect_film": "O at 2.09, 2.10, 2.15, 2.16 and 2.22 Å; nearest metal Ga at 3.06 Å", "moved_from_there_Å": 0.37, "spin_in_s,_p_and_d": {"r²SCAN": "0.002 0.001 0.000", "LAK": "0.002 0.001 0.000", "HSE06": "0.002 0.001 0.000"}, "isotropic_coupling_MHz": {"r²SCAN": 58.9, "LAK": 42.9, "HSE06": 48.6}, "principal_values_MHz": {"r²SCAN": [57.6, 57.9, 61.2], "LAK": [41.7, 41.9, 45.0], "HSE06": [47.3, 47.7, 50.9]}}], "ESR_pattern's_standard_deviation_mT": {"whole": {"r²SCAN": 242.7, "LAK": 235.7, "HSE06": 254.9}, "without_the_nucleus_that_adds_most": {"r²SCAN": 144.6, "LAK": 143.2, "HSE06": 155.0}}, "run_times": ["r²SCAN single point with spin, and hyperfine couplings, in VASP (168 atoms): 1,990 s on 16 vCPUs (Intel Xeon).", "LAK single point with spin, and hyperfine couplings, in VASP (168 atoms): 1,892 s on 16 vCPUs (Intel Xeon).", "HSE06 single point with spin, and hyperfine couplings, in VASP (168 atoms): 4,255 s on 32 vCPUs (AMD EPYC)."]}